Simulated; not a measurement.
{"formula": "NbVO4", "space_group": "Cmm2", "property": "a calculation that gave no result", "of": {"calculation": "piezoelectricity"}, "method": {"name": "piezoelectricity, for the crystal as relaxed in r²SCAN+U (U = 1 eV on V)", "program": "dft"}, "notes": ["Perturbation theory here doesn't take r²SCAN+U with spin. So this calculation moves atoms for the vibrations and the Born charges, and takes the electronic permittivity from HSE06, or failing that from PBEsol. It also repeats the whole in PBEsol, for comparison.", "The remaining notes are on the crystal's structure and ground state.", "In our tests on oxides, the gap in r²SCAN with a U missed measured ones by 0.5 eV on average, and was about as often too wide as too narrow.", "r²SCAN+U can choose the wrong magnetic order, or give one to a crystal that really has none."], "caution": "The crystal's structure or ground state is in some doubt; see the notes after the results.", "structure": {"cell": {"a": 6.504, "b": 6.677, "c": 3.077}, "sites": [["Nb", "2a", 0, 0, 0], ["V", "2b", 0, 0.5, 0.4561], ["O", "4d", 0.3003, 0, 0.9463], ["O", "4e", 0, 0.1953, 0.4558]], "relaxed_in": "r²SCAN+U (U = 1 eV on V)", "starting_structure": "a calculated one from the Materials Project"}, "ground_state": {"method": "r²SCAN+U", "program": "dft", "energy_above_hull_meV_per_atom": 34, "magnetic_order": "antiferromagnetic"}, "notes_on_the_results": {"notes": ["Under a small strain the magnetic atoms' orbitals changed their filling, so the response couldn't be followed.", "The remaining notes are on the crystal's structure and ground state.", "The crystal lies 34 meV per atom above another structure of this formula, one from OQMD in space group C2/m."]}, "run_times": {"this_calculation": ["r²SCAN+U finite-difference Γ-point phonons with their ground state (12 atoms, 168 k-points, spin-polarised): 17 min on 16 vCPUs (AMD EPYC).", "r²SCAN+U single point with Berry-phase polarisation, 28 runs (12 atoms, spin-polarised): from 25 s (308 k-points) to 2.5 min (384 k-points) on 16 vCPUs (AMD EPYC), summing to 42 min.", "HSE06 single point (12 atoms, 60 k-points, spin-polarised): 3.8 min on 16 vCPUs (AMD EPYC).", "HSE06 DFPT permittivity and Born charges with their ground state (12 atoms, 60 k-points, 144-point k-mesh for the field's response in a reduced basis, 384-point k-mesh for the sum of the electric susceptibility, 24-point k-mesh for the exact exchange in that response, spin-polarised): 52 min on 32 vCPUs (AMD EPYC).", "Together these used 45 vCPU-hours."]}}